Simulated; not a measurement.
{"film": "amorphous In–Sn–Zn oxide (In:Sn:Zn = 1:1:1)", "defect": "one added H", "series": "Added H atoms in amorphous In–Sn–Zn oxide (In:Sn:Zn = 1:1:1), from site to site", "method": "Plane-wave PAW DFT in our DFT code, at the one k-point (¼, ¼, ¼) and at the film's own fixed lattice. r²SCAN found the structures, with the middle of a smooth cutoff at 330 eV in the searches and then at 540 eV. HSE06, DD-PBE0 and HISS are single points at those structures, at 510 eV. DD-PBE0 has 1/ε∞ = 0.256 of exact exchange, by the film's calculated ε∞, and HISS is a double range-separated hybrid. An even number of electrons was relaxed without spin, and then tested for a lower magnetic state in r²SCAN, but in the hybrids only at saddles with a narrow gap. \"HSE06, relaxed\" is no single point, but has each structure converged again in HSE06. At each charge DFT relaxed starting structures about the site, and for a full shell that stayed there a learned potential proposed more. The lowest form at the site was taken, which needn't be the lowest in the cell. Where hops were searched, it then settled, step by step, into any lower minimum that it reaches with its electrons kept, either over less than 0.2 eV or, if that minimum is no hop away, by a way no higher than its lowest hop. Values are for the settled form unless they say otherwise. H was searched throughout one sphere, of radius 3.5 Å about an O, so its forms lie at different places. At +1 it's a hydroxyl. At −1 it was searched as H⁻ on metal, and separately as a hydroxyl beside two electrons that metals trap within 4.2 Å of the H, and a level takes the lower of those in each method unless it says otherwise. That second search mostly began by drawing two metals together as the O between them made way, or by making room for a lone pair on any Sn, Sb or Ge. It had no learned potential, hops or settling, so how fast its form arises is unknown, and charge 0 wasn't started from it. A formation energy has the Fermi level at the conduction edge, counts O from ½O₂ and H from ½H₂ at rest, and has Kumagai and Oba's correction for a charge's images. A level (q/q′) is the Fermi level at which those charges tie. Levels are counted from the same method's conduction edge in the perfect cell, with its atoms at rest, so a negative one is in the gap and a positive one in the band. That edge is at Γ, from a 2×2×2 mesh. Electrons that spread over more than a quarter of the atoms are the band's, and give no value. Atoms' shares and charges, lengths and harmonic wavenumbers are r²SCAN's. A free energy adds the ideal gas and three modes for each atom that comes or goes, and no other change in the film's vibrations or edges. To see whether the glass itself had relaxed, each full shell's form was undone, with any missing O put back in the best of up to 25 holes. A form one hop away wasn't, and may include such a gain. It's the end of one of the lowest few hops, and others may end lower. A metal counts as bonded to O and to H within 2.65 and 2.45 Å for In, 2.6 and 2.35 Å for Sn and 2.5 and 2.25 Å for Zn. A bond to O is broken or made if it passes that by 0.15 Å on both sides. Coordinates are in Å from the O, the vacant site, the H or the middle of two H.", "film's_making": "The film is modelled by 6 cubic and periodic cells of 150 atoms, with no surface and no hydrogen of their own. They're fully oxidised (In at +3, Sn at +4, Zn at +2), so no cation dopes them, and they have no carriers. A learned potential cooled each from a melt, at 30 K/ps from 1,900 to 700 K, at no pressure. Its cations began mixed at random, and cells so small can't show whether they would separate. 1 more of this film's cells was dropped for beginning to crystallise. r²SCAN relaxed the cells to zero pressure, though a cube keeps a shear stress, mostly of 1 to 2 GPa, and aged them: it put a vacancy (neutral, and +2) or a proton at each O, or a hydride beside each metal atom, relaxed, undid that and relaxed again, and kept forms that were over 0.04 eV lower with no O–O or metal–metal bond. A wider search can still find lower ones. A sputtered or ALD film isn't made so, and its structure may differ.", "known_errors": "A random sample of defects was repeated, across some tens of amorphous oxides of In or Sn with various other cations. At the same structures, 34 r²SCAN levels differed in VASP by 0.03 eV, and 70 formation energies by 0.05 (root mean squares; 2 and 4% of the gap). From each method's conduction edge, 136 levels lay on average 0.53 eV higher in r²SCAN than in the RPA with G₀W₀'s edge, and 0.38 higher in HSE06 (20 and 14% of G₀W₀'s gap). DD-PBE0's and HISS's differed from the RPA's by 2 and 4% of it (root mean squares), though their gaps are 19 and 23% wider. None of those was a one-electron level, or that of a hydroxyl's own search. At 16 sites in ten oxides with other cations than In, Ga and Zn, about 50% more starts were added to r²SCAN's search for a hydroxyl at −1. Fourteen kept their energy within 0.05 eV. One came out 0.09 eV higher, and one 0.74 lower, which lowers its level by about a third of r²SCAN's gap. The following tests are of the same methods in amorphous In–Ga–Zn oxides. At 34 sites r²SCAN's search was repeated with twice the effort and another seed. Of their 60 forms, 49 kept their energy within 0.05 eV. Seven came out lower, by up to 0.4 eV (about 30% of r²SCAN's gap), and four higher, by up to 0.75. Forms in five compositions were relaxed again in cells eight times as large, in r²SCAN at the lower cutoff and with no new search. Some bare vacancies then gave their electrons to the band, and fell by 0.4 to 1.5 eV (30% of r²SCAN's gap or more), so the small cell can hold forms that a film wouldn't. They were all three neutral ones whose filled level lay within 0.3 eV of the conduction edge, three of 13 from there to 0.7, and seven of nine at +1 within 0.6, but none of 13 deeper forms. With electrons kept at the defect, 39 levels moved by 0.05 eV (root mean square; 4% of that gap), and 81 formation energies by 0.06, but 20 others, in which more than five atoms move over 0.5 Å, by 0.18 (15%). Those tests were made before the hydroxyl was searched at −1. With about twice the starts its energy stayed within 0.05 eV at 17 of 24 sites, fell at six, by up to 0.3 eV (about 25% of r²SCAN's gap), and rose at one, by 0.4. A site then also starts from the whole cell's other minima, which lowered about one in eight, by a median of 0.3 eV and up to 1.2. Others may be missed by as much. In cells eight times as large, 20 forms with two electrons trapped beside one H were relaxed again too. Five of the nine whose filled level lay over r²SCAN's conduction edge or within 0.3 eV of it gave them to the band, but none of 11 deeper ones. With their electrons kept, their levels moved by 0.05 eV (root mean square; 3% of r²SCAN's gap). With the hydroxyl, 13 r²SCAN levels differed in VASP by 0.02 eV (2% of the gap), and 11 lay on average 0.57 eV over the RPA's, HSE06's 0.36 over, DD-PBE0's 0.04 under and HISS's 0.06 over (19, 12, 1 and 2% of G₀W₀'s gap). The correction for images puts its whole charge at the H, which by a model of two point charges lowers its level by about 0.02 eV.", "lab_check": "Nothing that this method gives for defects in this film has been checked against measurements. Against six measured amorphous oxides with Sn or Mg, HSE06's gaps were on average 31% too narrow, and HISS's and DD-PBE0's 12 and 15% off (root mean squares). What follows is of the same method in oxides of In, Ga and Zn alone. We found no measured thermodynamic level or formation energy of this defect in an amorphous film, so those and their trends with composition are unchecked. r²SCAN and HSE06 make H a shallow donor in crystalline ZnO, In₂O₃ and β-Ga₂O₃, as H or muonium is observed to be, while DD-PBE0 and HISS put its (+1/−1) level 0.3 eV under β-Ga₂O₃'s conduction edge. In dense amorphous InGaZnO₄ each method makes the lowest H⁺ stabler than the lowest H⁻ up to the conduction edge, in all eight cells, and in HSE06 no neutral atom was stable at any of 58 sites, as measured carriers and muons imply. A hydroxyl beside two trapped electrons, which was searched after that check, is stabler than the cell's lowest H⁺ at the edge in one of them in DD-PBE0 and HISS, and in none in r²SCAN or HSE06. With no bar set, H⁻'s filled level there (at the 50 or so sites where it stood out from the valence band) was on average 27% shallower in HSE06 than a measured state that grows with H but may be OH's, and 3 to 6% deeper in HISS and DD-PBE0. Five of hydrogen's harmonic wavenumbers in crystalline ZnO and In₂O₃ were 5.3% from measured ones in r²SCAN (root mean square, with the stretches' anharmonicity taken out), which just misses our bar of 5%. HSE06's gap of amorphous InGaZnO₄ is 21% under measured ones, and DD-PBE0's and HISS's are 8 to 9% over.", "cell": {"atoms": "In20 Sn20 Zn20 O90", "side_Å": 12.32, "film's_density_g/cm³": 6.49}, "site": "cell 4, site 62, an O that was chosen at random, apart from its cell's others", "cell's_gap_eV": {"r²SCAN": 1.08, "HSE06": 2.17, "DD-PBE0": 2.92, "HISS": 3.11, "HSE06, relaxed": 2.24}, "calculated_static_permittivity_in_the_correction": 15.0, "charges": [{"charge": "+1", "starting_structures": "61, of which 15 went to another place or bonding", "hydrogen_is": "a hydroxyl", "hydrogen": [{"nearest_O_Å": 0.997, "next_O_Å": 1.62, "between_those_O_Å": 2.59, "nearest_O's_metals": "Sn at 2.19 Å (6 O), In at 2.26 Å (6 O), In at 2.32 Å (7 O)", "Bader_charge_e": 0.62}], "from_the_chosen_site_Å": 3.42, "film's_change": {"furthest_move": "Zn by 1.28 Å", "move_over_0.5_Å": "2 Zn", "bonds_broken": "3 Zn–O", "bonds_made": "2 Zn–O"}, "atoms_within_3.5_Å_xyz": "H 0.00 0.00 0.00; O 0.43 -0.82 -0.38; O -0.33 1.52 0.46; Zn 1.40 1.56 1.27; In -0.50 -0.82 -2.44; Sn 2.40 -0.27 -1.16; O 1.41 1.34 -1.86; In 0.97 -2.05 1.52; O 1.51 -0.02 2.35; Sn -0.34 2.43 -1.40; O -1.53 1.02 -2.17; Zn -2.37 -0.63 1.45; O -1.35 -2.26 1.50; O -2.35 -1.45 -1.28; O 2.93 -1.48 0.37; O -1.69 0.71 2.77; O -3.21 0.92 0.56; Sn -1.95 2.35 1.48; Zn -3.15 0.36 -1.28; O 1.61 -1.23 -2.77; O 3.21 1.22 0.35", "H's_wavenumbers_cm⁻¹": [3050, 1133, 1083], "formation_energy_eV": {"r²SCAN": -1.31, "HSE06": -1.18, "DD-PBE0": -0.86, "HISS": -0.84, "HSE06, relaxed": -1.12}, "of_which_the_images'_correction_in_r²SCAN_eV": 0.08, "to_add_for_a_free_energy_eV": {"for its H, against 0.05 bar of H₂": {"100 °C": 0.44}}}, {"charge": "0", "searched_without": "any start from the hydroxyl beside trapped electrons, which with one electron may be a form too, and the lowest", "starting_structures": "2, of which 2 gave electrons to the conduction band", "no_form": "r²SCAN found none here, and the hybrids weren't tried."}, {"charge": "−1", "searched_as": "H⁻ on metal", "starting_structures": "45, of which 8 went to another place or bonding and 20 gave electrons to the conduction band", "hydrogen_is": "a hydroxyl", "hydrogen": [{"nearest_O_Å": 0.986, "next_O_Å": 2.72, "between_those_O_Å": 2.7, "nearest_O's_metals": "Zn at 1.98 Å (5 O), In at 2.09 Å (5 O)", "Bader_charge_e": 0.49}], "trapped_electrons": {"of_the_highest_filled_level": "Sn with 5 O has 22% (and gains 0.92 e)"}, "from_the_chosen_site_Å": 2.95, "film's_change": {"furthest_move": "O by 1.31 Å", "move_over_0.5_Å": "1 O, 1 Zn and 1 In", "bonds_broken": "1 In–O, 1 Sn–O and 1 Zn–O", "bonds_made": "1 In–O and 2 Zn–O"}, "atoms_within_3.5_Å_xyz": "H 0.00 0.00 0.00; O 0.68 -0.43 -0.57; Sn -1.78 1.11 0.96; Zn 1.55 -1.71 0.67; In -0.23 -0.66 -2.44; Zn 1.64 2.09 -0.46; O -0.38 -2.63 0.57; O 0.94 1.73 -2.21; O 2.41 1.30 1.13; O -2.92 -0.79 -0.17; O -1.73 -0.55 2.45; Sn -2.20 -2.14 1.19; O -2.40 2.21 -0.83; O 0.18 3.39 -0.03", "H's_wavenumbers_cm⁻¹": [3223, 968, 593], "trapped_electrons'_Kohn–Sham_level_eV": {"r²SCAN": 0.28, "HSE06": -0.13, "DD-PBE0": -0.79, "HISS": -0.5, "HSE06, relaxed": -0.38}, "formation_energy_eV": {"r²SCAN": 1.44, "HSE06": 1.34, "DD-PBE0": 1.03, "HISS": 1.18, "HSE06, relaxed": 1.27}, "of_which_the_images'_correction_in_r²SCAN_eV": 0.12, "to_add_for_a_free_energy_eV": {"for its H, against 0.05 bar of H₂": {"100 °C": 0.41}}}, {"charge": "−1", "searched_as": "a hydroxyl beside two trapped electrons", "starting_structures": "143, of which 110 gave electrons to the conduction band, 13 went to another place or bonding and 1 trapped their charge elsewhere in the film", "hydrogen_is": "a hydroxyl", "hydrogen": [{"nearest_O_Å": 0.991, "next_O_Å": 1.56, "between_those_O_Å": 2.52, "nearest_O's_metals": "Sn at 2.00 Å (6 O), Zn at 2.10 Å (5 O)", "Bader_charge_e": 0.61}], "trapped_electrons": {"of_the_highest_filled_level": "Sn with 5 O has 15% (and gains 0.53 e), Sn with 5 O has 14% (and gains 0.52 e)", "closest_of_those_metals": "Sn–Sn at 2.92 Å, against 3.48 in the perfect film"}, "from_the_chosen_site_Å": 3.21, "film's_change": {"furthest_move": "O by 1.31 Å", "move_over_0.5_Å": "2 O and 1 Sn", "bonds_broken": "1 In–O and 1 Sn–O", "bonds_made": "1 In–O and 1 Zn–O"}, "atoms_within_3.5_Å_xyz": "H 0.00 0.00 0.00; O -0.23 0.94 0.20; O 0.00 -1.41 -0.67; Sn -2.18 0.89 0.64; Zn 1.64 -1.82 0.30; Zn 1.34 2.03 -0.68; O -1.75 -0.74 1.82; In -0.42 -0.69 -2.58; O 2.34 1.14 0.76; O 0.74 1.40 -2.44; Sn -1.68 -2.37 0.35; O -2.90 -0.86 -0.52; O 1.37 -1.86 2.25; Zn -0.22 -1.00 3.16; O -2.49 2.15 -0.96", "H's_wavenumbers_cm⁻¹": [3127, 1222, 852], "trapped_electrons'_Kohn–Sham_level_eV": {"r²SCAN": 0.13, "HSE06": -0.34, "DD-PBE0": -1.02, "HISS": -0.82}, "formation_energy_eV": {"r²SCAN": 1.22, "HSE06": 1.09, "DD-PBE0": 0.78, "HISS": 0.91}, "of_which_the_images'_correction_in_r²SCAN_eV": 0.09, "to_add_for_a_free_energy_eV": {"for its H, against 0.05 bar of H₂": {"100 °C": 0.44}}, "relaxed_at_+1,_in_r²SCAN_at_the_lower_cutoff": {"over_the_form_given_at_+1_eV": 0.5, "film's_furthest_atom_from_its_first_place_Å": 0.81}}], "level_(+1/−1)_from_the_conduction_edge_eV": {"r²SCAN": 1.26, "HSE06": 1.14, "DD-PBE0": 0.82, "HISS": 0.87}, "that_level_with_each_form_at_−1_eV": {"searched as H⁻ on metal": {"r²SCAN": 1.37, "HSE06": 1.26, "DD-PBE0": 0.95, "HISS": 1.01, "HSE06, relaxed": 1.19}, "searched as a hydroxyl beside two trapped electrons": {"r²SCAN": 1.26, "HSE06": 1.14, "DD-PBE0": 0.82, "HISS": 0.87}}, "stable_charge_at_the_conduction_edge,_before_any_hop": {"r²SCAN": "+1", "HSE06": "+1", "DD-PBE0": "+1", "HISS": "+1"}, "those_methods_agree_on_it": true, "notes": ["At charge +1, the film doesn't go back once the defect is undone, but in r²SCAN stays 0.11 eV over where it began.", "In the first form at −1, in r²SCAN and HSE06, the highest filled level lies over the conduction edge or within 0.3 eV of it, so in a larger cell the band may take its electrons.", "In the first form at −1, it settled outside the places or the bonding that were searched, and the values are for where it went.", "In the first form at −1, r²SCAN's search found a way under 0.2 eV high on which it gives electrons to the conduction band.", "In the second form at −1, in r²SCAN, the highest filled level lies over the conduction edge or within 0.3 eV of it, so in a larger cell the band may take its electrons.", "In the second form at −1, relaxing in HSE06 led to another structure, with a move of 0.6 Å, so that has no value."], "note_on_the_runs": "A run of rough relaxations has up to four, with the time of all and the steps of the longest.", "run_times": ["rough r²SCAN relaxations of a search, in our DFT code, 72 runs (150 to 151 atoms): 56 to 3,568 s each on 4 vCPUs (AMD EPYC, Intel Xeon).", "relaxations with a learned potential, and not DFT, 2 runs (151 atoms): 6 to 7 s each on one shared H100.", "r²SCAN relaxation and single point, in our DFT code, 5 runs (150 to 151 atoms): 147 to 376 s each on 8 vCPUs (AMD EPYC, Intel Xeon).", "single points in HSE06, DD-PBE0, HISS, with the search for lower states, in our DFT code, 3 runs (151 atoms): 607 to 766 s each on 16 vCPUs (AMD EPYC, Intel Xeon).", "HSE06 relaxation and single point, in our DFT code, 3 runs (151 atoms): 365 to 564 s each on 16 vCPUs (AMD EPYC, Intel Xeon).", "r²SCAN force constants by finite differences, in our DFT code, 3 runs (151 atoms): 325 to 866 s each on 8 vCPUs (AMD EPYC, Intel Xeon).", "the molecule H₂ in each method, in our DFT code (2 atoms): 73 s on one H200.", "single points in HSE06, DD-PBE0, HISS, with the search for lower states, in our DFT code (150 atoms): 41 s on one H100.", "HSE06 relaxation and single point, in our DFT code (150 atoms): 21 s on one H100.", "single points in r²SCAN, HSE06, DD-PBE0, HISS, with the search for lower states, in our DFT code (150 atoms): 2,543 s on 32 vCPUs (Intel Xeon).", "single points in HSE06, with the search for lower states, in our DFT code (150 atoms): 622 s on 32 vCPUs (AMD EPYC)."]}